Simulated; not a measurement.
{"formula": "La3RuIn", "space_group": "P-1", "property": "magnetic ground state among collinear orders", "method": {"name": "r²SCAN", "program": "dft", "known_error": "On metals with no moment on V to Ni or in an f shell in our tests, it told rightly whether a magnet has a net moment or is an antiferromagnet in 4 of 7, gave moments to 7 of 18 that have no magnetic order, and made weak magnets' moments several times too large. Its competing phases and elements may have used any of our builds. Put on one zero, their energies agreed within 0.13 meV per atom in nine of ten, but about one magnetic run in fifty ended in another state."}, "notes": ["The moments are spins alone, and a site's is that within a sphere whose radius is about 0.4 of its atom's shortest bond.", "A label such as La1 counts that element's sites, in the structure's order.", "The polarisation is averaged over about 0.1 eV."], "caution": "Some of these results are doubtful; see the notes after them.", "structure": {"cell": {"a": 6.127, "b": 6.858, "c": 7.308, "alpha": 73.94, "beta": 84.57, "gamma": 88.88}, "sites": [["La", "2i", 0.1534, 0.1644, 0.0679], ["La", "2i", 0.2774, 0.1555, 0.5566], ["La", "2i", 0.3128, 0.6254, 0.1957], ["Ru", "2i", 0.4299, 0.9089, 0.8461], ["In", "2i", 0.2209, 0.6235, 0.6845]], "relaxed_in": "r²SCAN", "starting_structure": "a calculated one from the Alexandria database"}, "values": {"magnetic_order": "ferromagnetic", "kind_of_order_is_decided_in_this_method": false, "net_moment_μB_per_formula_unit": 0.45, "magnetisation_T": 0.036, "site_moments_μB": {"La1": 0.06, "La3": 0.03}, "spin_polarisation_at_fermi_level_percent": 9, "list_of_orders": [{"order": "parallel spins", "energy_meV_per_magnetic_atom": 0}, {"order": "no moments", "energy_meV_per_magnetic_atom": 9.2}]}, "ground_state": {"method": "r²SCAN", "program": "dft", "energy_above_hull_meV_per_atom": 62}, "notes_on_the_results": {"notes": ["By their coarse meshes of k-points, the list's energies can be several meV off.", "The crystal lies 62 meV per atom above another structure of this formula, one from OQMD in space group P6_3/mmc.", "The magnetic order is undecided, since no order with opposed spins was tried. The values are for parallel spins. DFT often gives a metal weak moments that the real one lacks, so this one's may not be real.", "This is the lowest state found from two collinear starts. The list's distances and energies, per magnetic atom, are from rougher runs with fewer k-points, on the structure relaxed from parallel spins. With the two compared states relaxed and with the full k-points, the best other state lies 3.4 meV per magnetic atom higher. Most of the moment lies outside the spheres of the atoms that count as magnetic, so these energies aren't couplings between those atoms' spins. The atoms that count as magnetic here are 1/3 of the La."]}}